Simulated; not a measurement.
{"formula": "BaVO3", "space_group": "Pm-3m", "property": "vacancy", "of": {"defect": "O vacancy", "charge": 0}, "method": {"name": "r²SCAN+U (U = 1 eV on V) supercell, relaxed in a fixed cell", "program": "dft"}, "notes": ["The remaining notes are on the crystal's structure and ground state.", "A real form can lie above another if it is made at high pressure or temperature. DFT can also misrank two forms, as r²SCAN puts rutile above anatase, and hcp Co above bcc.", "r²SCAN+U can choose the wrong magnetic order, or give one to a crystal that really has none.", "A U can give moments to a compound with one d electron that really has none, as it does the metal SrVO₃, and VO₂, whose ions really pair."], "caution": "The crystal's structure or ground state is in some doubt; see the notes after the results.", "structure": {"cell": {"a": 3.939}, "sites": [["Ba", "1a", 0, 0, 0], ["V", "1b", 0.5, 0.5, 0.5], ["O", "3c", 0, 0.5, 0.5]], "relaxed_in": "r²SCAN+U (U = 1 eV on V)", "starting_structure": "a calculated one from the Materials Project"}, "values": {"formation_energy_with_its_atom_put_in_its_element_eV": null, "element_as": null, "change_of_net_moment_muB": null}, "ground_state": {"method": "r²SCAN+U", "program": "dft", "energy_above_hull_meV_per_atom": 95, "magnetic_order": "ferromagnetic"}, "notes_on_the_results": {"notes": ["Its energy isn't settled. The crystal itself has a lower form, into which the defect lets it relax. With the atom put back, the supercell of 60 atoms relaxes to 15 meV per atom under the crystal, or 0.93 eV in all. There O has moved furthest, by 0.17 Å, and to within 0.1 Å the space group is P-1. In a supercell of 60 atoms that repeats every 9.6 Å, the calculation gave 3.63 eV for the vacancy, against O₂'s fitted energy. The vacancy is set against the supercell relaxed without it, which lies 0.93 eV under the undistorted crystal. The cell's net moment changed by +2.00 μB. A lone vacancy's energy in this crystal may be very different, so nothing here counts as a value. A learned potential (PET-OMat) finds the crystal itself ready to distort, as DFT does, so DFT started from the undistorted crystal. Other minima weren't looked for, and one may be lower.", "The remaining notes are on the crystal's structure and ground state.", "Another structure of this formula, one from the Materials Project in space group C2, lies 29 meV per atom below the crystal.", "The lowest calculated mixture of competing phases rests on the fitted energy of V, with which that metal's compounds are usually off by 0.1 eV for each of its atoms, and seldom by over 0.3. Alloys and other metal-rich compounds of V are left out in r²SCAN+U, and one of them might lower the mixture.", "The V ions lie on a symmetry axis and, by a rough count from the net moment, may have their d level partly filled, and no run started from a Jahn–Teller distortion that alternates from ion to ion. So r²SCAN+U could have missed a gap that needs such a distortion, or an order of the orbitals or charges.", "The crystal comes out as a metal with its U, which suits insulators: a U favours moments, and an order of charges or orbitals that would open a gap can be missed."]}, "run_times": {"this_property": ["The learned potential PET-OMat, relaxations of a supercell with a vacancy (59 atoms, 1 defect position): 23 s on 16 vCPUs (AMD EPYC).", "r²SCAN+U relaxation in a fixed cell, 2 runs (3×3×3 k-mesh, spin-polarised): 3.8 min (60 atoms, 12 steps) and 6.8 min (59 atoms, 23 steps) on 16 vCPUs (AMD EPYC).", "r²SCAN+U single point, 2 runs (5 atoms, spin-polarised): 14 s (324 k-points) and 59 s (2,592 k-points) on 4 vCPUs (AMD EPYC).", "r²SCAN+U single point, 2 runs (6×6×6 k-mesh, spin-polarised): 6.5 min (60 atoms) and 7.2 min (59 atoms) on 16 vCPUs (AMD EPYC).", "Together these used 6.7 vCPU-hours.", "Its runs, timed or not, include those on the perfect crystal, but not any shared ones behind its element's energy."]}}